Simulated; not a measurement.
{"formula": "Sr2WO5", "space_group": "Cmcm", "property": "band gap under pressure", "method": {"name": "r²SCAN, from cells of slightly less and more volume with the shape and atoms relaxed, at 0 K", "program": "dft", "known_error": "In our tests of r²SCAN on nine mostly stiff crystals without moments, the gap's dE/d ln V was on average 1.0 eV from the measured one and its dE/dP 7 meV per GPa, though a soft crystal's error per GPa can be many times that."}, "notes": ["The slopes leave out spin–orbit coupling, which can change them.", "The remaining notes are on the crystal's structure and ground state.", "In a wide-gap oxide of Ti, V, Nb, Ta, Mo or W, the gap in r²SCAN is typically 0 to 15% below the measured edge of absorption, by our tests."], "caution": "Some of these results are doubtful; see the notes after them.", "values": {"gap_slope_with_pressure_meV_per_GPa": 19.2, "gap_slope_with_log_volume_eV": -2.03, "least_direct_gap_slope_with_log_volume_eV": -1.04, "hydrostatic_bulk_modulus_GPa": 106}, "structure": {"cell": {"a": 3.971, "b": 12.324, "c": 10.93}, "sites": [["Sr", "8f", 0, 0.1408, 0.0697], ["W", "4c", 0, 0.8449, 0.25], ["O", "4c", 0, 0.3286, 0.25], ["O", "8f", 0, 0.0497, 0.6292], ["O", "8f", 0, 0.2647, 0.6194]], "relaxed_in": "r²SCAN", "starting_structure": "a calculated one from the Alexandria database"}, "ground_state": {"method": "r²SCAN", "program": "dft", "energy_above_hull_meV_per_atom": 161, "band_gap_eV": 3.31, "band_gap_with_spin_orbit_eV": 3.25, "magnetic_order": "none"}, "notes_on_the_results": {"notes": ["With 2% less and more volume (steps of 0.02 in ln V), and the shape and atoms relaxed, the pressure changes by +2.21 and −2.02 GPa, which is a bulk modulus of 106 GPa. Each 1% of volume changes a by 0.23%, b by 0.33% and c by 0.44%.", "The r²SCAN gap changes by +42 meV when squeezed and by −39 meV when stretched, so dE/d ln V is −2.03 eV and dE/dP is 19.2 meV per GPa.", "The least direct gap changes by +21 meV when squeezed and by −20 meV when stretched, so its dE/d ln V is −1.04 eV and its dE/dP is 9.8 meV per GPa.", "A small strain leads to a lower energy, so the structure may be unstable, and these results are for it with its symmetry kept.", "The remaining notes are on the crystal's structure and ground state.", "The crystal lies 161 meV per atom above another structure of this formula, one from our own calculations in space group C2/m.", "Another structure of this formula, one from the Materials Project in space group Pnma, lies 148 meV per atom below the crystal."]}, "run_times": {"this_property": ["r²SCAN relaxation in a fixed cell, 8 runs (16 atoms, 180 k-points): from 13 s (3 steps) to 19 s (6 steps) on 16 vCPUs (AMD EPYC), summing to 2.1 min.", "r²SCAN single point with band energies, 3 runs (16 atoms, bands at 32 k-points): from 17 s to 21 s (both of those: 48 k-points) on 4 vCPUs (AMD EPYC), summing to 56 s.", "Together these used 37 vCPU-minutes."]}}